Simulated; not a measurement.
{"material": "amorphous SiO₂/largely crystalline HfO₂ with an oxide layer of 75% Mg and 25% Ca", "family": "dipole layers between amorphous silica and largely crystalline hafnia", "design": {"dopant": "Mg", "codopant": "Ca", "share": 25}, "added_cations_1e14_per_cm2": {"Ca": 1.81, "Mg": 5.44}, "method": "Learned potentials made this structure. NEP89 quenched the two films, and PET-MAD relaxed them, and then, with every mass set to 25 u, melted the middle of the stack at 5000 K, held it at 3200 K for 4.5 ps, cooled it to 1400 K in 9 ps and then to 100 K, and relaxed it. r²SCAN at 500 eV (PAW, Γ point, dipole correction) then relaxed it for up to 12 steps, towards 0.12 eV/Å. Atoms tagged 0 stayed where the potentials put them, and those tagged 2 moved as one body. The undoped stacks' and crystalline oxides' values were calculated beforehand in the DFT code, with the same PAW files. A threshold shift is the vacuum step of a blank, which is the same stack with a layer of HfO₂, less this stack's.", "check_against_measurements": "This method missed its check: for six elements, differences between mean shifts were 0.32 V off, where 0.25 was allowed and predicting no change gives 0.44. That supports a large change's direction, and not its size. The other quantities are unchecked. No measured shift was compared for Ca.", "limits": "There is no silicon channel, gate metal or fixed charge, and the layer was put at the interface by hand. The potentials have no explicit long-range electrostatics. PET-MAD's energies favour large dipoles more than r²SCAN's do, so it probably exaggerates differences between layers. The slab's free faces can set its gap. The melt's height is fixed by an assumed volume for each oxide, which the added thickness mostly repeats.", "note": "This is one small glass. Its step scatters from glass to glass by 0.6 to 1.2 V, depending on the layer, so only the mean of many is a prediction. A state's shares are as the DFT code divides it among the atoms, and another division would give other shares.", "zero_of_the_shifts": "The blank only adds HfO₂ to HfO₂, which should shift nothing, yet its vacuum step lies 0.26 ± 0.05 V from that of the stack with no layer, for an unknown cause. So the zero of these shifts is unsure by about that much, and those from the blank were mostly more negative than the measured ones.", "threshold_shift_of_all_cells_V": {"mean": -0.391, "standard_error": 0.074, "cells": 128, "mean_from_the_stack_with_no_layer": -0.126}, "r2SCAN": {"vacuum_step_hafnia_less_silica_eV": -1.526, "slab_gap_eV": 3.776, "highest_filled_state_shares": {"O": 0.94, "Si": 0.04, "Hf": 0.0, "Mg": 0.01, "Ca": 0.0}, "lowest_empty_state_shares": {"O": 0.39, "Si": 0.0, "Hf": 0.61, "Mg": 0.0, "Ca": 0.0}, "threshold_shift_V": -0.018, "largest_force_left_eV_per_angstrom": 0.09, "dopants": {"Ca": {"effective_coordination_number": 4.99, "oxygen_bond_angstrom": 2.408, "share_of_its_oxygens_on_Si": 0.67, "share_of_its_oxygens_on_Hf": 0.5}, "Mg": {"effective_coordination_number": 4.24, "oxygen_bond_angstrom": 2.041, "share_of_its_oxygens_on_Si": 0.55, "share_of_its_oxygens_on_Hf": 0.55}}, "Si_O_Si_bridges": 41, "oxygens_on_one_Si": 14, "O_O_bonds": 0}, "structure_from_the_learned_potentials": {"cell_angstrom": [10.5, 10.5, 28.0], "elements": "O Si Si Si O O O Si O O O O O O O Si O O Si Si O O Si O O Si O O Si O Si O Si O Si O O O Si O O O O O Si Si O O O Si O O O O Si O O Si O O O O O Si O Si O Si Si Si O O O O O Hf O Hf O O Hf Hf Hf Hf Hf O O O Hf O O O O Hf O Hf O O O O O O O O O O O O O Hf O Hf Hf O Hf Hf O O O O Hf Hf O O O Hf O O Hf O Hf Hf Hf O O O Hf O O O O Hf O O Mg O O Mg O Mg Ca O O Ca Mg Mg O Mg O O", "tags": "1110101001101010110001001000111010000111111011110110101010000101001110101111211111112121212222212212122212221221222111112111222111222211221221211111111111111111", "positions_angstrom": [[10.098, 7.852, 12.982], [5.676, 9.512, 10.032], [2.913, 5.933, 10.738], [6.634, 8.382, 7.402], [5.793, 1.771, 12.825], [3.826, 2.789, 8.716], [6.139, 0.521, 10.462], [9.465, 2.589, 8.169], [0.504, 2.255, 7.706], [0.505, 5.416, 12.876], [3.492, 7.184, 11.62], [0.215, 10.23, 7.663], [2.228, 9.911, 12.16], [9.564, 5.928, 5.982], [3.999, 9.644, 9.939], [0.152, 10.073, 6.028], [1.546, 2.938, 13.579], [0.881, 5.578, 15.744], [8.408, 1.641, 5.733], [4.251, 2.934, 7.177], [5.741, 6.997, 7.403], [3.72, 1.333, 11.256], [5.97, 5.375, 7.324], [7.142, 5.053, 6.261], [4.124, 5.317, 9.839], [5.689, 0.572, 5.995], [8.088, 7.968, 6.858], [10.138, 7.206, 8.292], [9.638, 2.272, 11.292], [2.627, 4.708, 11.82], [4.98, 4.014, 9.466], [8.391, 1.663, 7.367], [2.845, 0.065, 10.731], [6.766, 9.087, 8.844], [2.854, 0.858, 6.04], [1.548, 0.157, 5.368], [4.211, 0.313, 5.325], [1.596, 0.682, 9.866], [0.278, 7.266, 9.782], [8.22, 1.823, 14.803], [0.498, 8.716, 10.341], [7.562, 8.478, 14.45], [0.37, 3.34, 11.231], [4.683, 4.481, 6.878], [9.748, 6.419, 12.348], [2.86, 9.46, 13.696], [5.408, 6.634, 13.213], [9.206, 2.188, 9.728], [3.076, 2.492, 6.115], [8.191, 3.189, 13.851], [1.704, 6.378, 9.808], [6.43, 4.784, 8.76], [9.782, 6.382, 10.73], [9.149, 4.119, 7.773], [9.873, 4.963, 15.599], [2.651, 0.53, 7.65], [2.335, 8.102, 14.327], [9.586, 7.378, 6.759], [9.504, 0.503, 5.334], [8.792, 3.213, 5.334], [6.974, 1.133, 5.144], [5.478, 3.22, 10.809], [6.045, 9.573, 6.489], [5.313, 1.609, 11.33], [5.433, 1.809, 7.031], [8.686, 4.574, 6.279], [10.061, 0.937, 12.081], [4.835, 7.828, 12.316], [1.228, 4.004, 12.415], [1.196, 0.878, 8.284], [8.447, 2.891, 12.264], [10.424, 8.464, 5.862], [4.796, 0.002, 18.518], [4.102, 3.999, 14.319], [9.577, 3.945, 16.878], [4.97, 6.821, 17.402], [10.242, 1.377, 21.041], [3.164, 3.994, 18.578], [0.262, 8.347, 16.789], [6.885, 4.088, 14.099], [7.157, 6.588, 14.382], [6.904, 4.238, 18.826], [10.292, 9.151, 18.671], [6.668, 9.342, 18.584], [6.742, 5.156, 22.429], [8.529, 5.316, 19.003], [4.993, 9.108, 22.794], [5.234, 5.313, 18.704], [4.993, 7.74, 21.324], [7.117, 0.58, 17.501], [3.237, 3.905, 20.844], [6.741, 6.624, 21.035], [10.245, 3.905, 20.847], [10.241, 5.154, 22.432], [3.239, 1.376, 21.038], [8.749, 1.848, 16.957], [4.989, 3.859, 22.794], [1.494, 9.104, 22.795], [0.225, 1.738, 16.011], [10.24, 6.624, 21.039], [3.291, 5.57, 17.038], [1.494, 3.858, 22.806], [1.491, 1.047, 22.856], [8.491, 1.051, 22.855], [4.459, 9.186, 13.23], [8.488, 6.302, 22.853], [6.748, 3.903, 20.846], [4.992, 1.049, 22.848], [4.995, 2.803, 19.213], [4.992, 2.49, 21.323], [6.749, 9.153, 20.84], [10.198, 4.18, 18.832], [1.491, 7.739, 21.321], [1.49, 6.301, 22.853], [8.492, 7.741, 21.321], [1.649, 6.785, 17.249], [9.556, 3.915, 14.382], [3.279, 8.095, 17.17], [1.474, 2.926, 19.193], [1.477, 7.944, 19.166], [10.242, 10.401, 22.427], [0.961, 10.437, 16.119], [3.513, 2.787, 17.051], [6.323, 8.292, 17.045], [3.243, 6.625, 21.039], [6.744, 10.405, 22.425], [10.244, 9.154, 20.84], [9.643, 0.142, 17.571], [5.269, 1.653, 17.442], [8.478, 8.424, 19.102], [1.491, 2.492, 21.33], [8.494, 2.494, 21.328], [3.241, 10.401, 22.425], [8.497, 3.859, 22.805], [8.634, 2.641, 19.007], [2.599, 0.23, 14.74], [3.24, 5.154, 22.43], [6.745, 1.376, 21.036], [10.392, 10.056, 14.517], [4.993, 6.301, 22.856], [8.495, 9.108, 22.797], [3.224, 9.305, 18.775], [3.241, 9.153, 20.838], [4.998, 8.011, 19.229], [5.575, 3.98, 15.604], [1.295, 5.376, 18.596], [5.945, 5.886, 15.931], [3.26, 2.3, 14.887], [1.683, 10.344, 18.118], [10.482, 1.552, 14.002], [2.751, 5.836, 14.198], [5.084, 1.451, 15.512], [6.74, 3.17, 17.087], [6.467, 0.097, 14.353], [9.564, 8.278, 14.84], [0.15, 9.506, 12.066], [5.879, 8.399, 11.204], [5.364, 3.79, 12.89], [8.916, 6.261, 15.504], [8.292, 5.955, 12.837]]}, "structure_after_r2SCAN": {"cell_angstrom": [10.5, 10.5, 28.0], "elements": "O Si Si Si O O O Si O O O O O O O Si O O Si Si O O Si O O Si O O Si O Si O Si O Si O O O Si O O O O O Si Si O O O Si O O O O Si O O Si O O O O O Si O Si O Si Si Si O O O O O Hf O Hf O O Hf Hf Hf Hf Hf O O O Hf O O O O Hf O Hf O O O O O O O O O O O O O Hf O Hf Hf O Hf Hf O O O O Hf Hf O O O Hf O O Hf O Hf Hf Hf O O O Hf O O O O Hf O O Mg O O Mg O Mg Ca O O Ca Mg Mg O Mg O O", "tags": "1110101001101010110001001000111010000111111011110110101010000101001110101111211111112121212222212212122212221221222111112111222111222211221221211111111111111111", "positions_angstrom": [[10.252, 7.938, 12.91], [5.69, 9.543, 10.013], [2.982, 5.99, 10.641], [6.634, 8.382, 7.402], [5.843, 1.82, 12.82], [3.826, 2.789, 8.716], [6.153, 0.543, 10.462], [9.465, 2.589, 8.169], [0.504, 2.255, 7.706], [0.671, 5.516, 12.793], [3.552, 7.158, 11.652], [0.215, 10.23, 7.663], [2.262, 9.912, 12.13], [9.564, 5.928, 5.982], [4.016, 9.668, 9.914], [0.152, 10.073, 6.028], [1.656, 2.998, 13.421], [1.098, 5.808, 15.566], [8.408, 1.641, 5.733], [4.251, 2.934, 7.177], [5.741, 6.997, 7.403], [3.746, 1.34, 11.274], [5.97, 5.375, 7.324], [7.142, 5.053, 6.261], [4.186, 5.381, 9.744], [5.689, 0.572, 5.995], [8.088, 7.968, 6.858], [10.138, 7.206, 8.292], [9.625, 2.378, 11.253], [2.676, 4.709, 11.622], [4.995, 4.026, 9.442], [8.391, 1.663, 7.367], [2.871, 0.089, 10.711], [6.766, 9.087, 8.844], [2.854, 0.858, 6.04], [1.548, 0.157, 5.368], [4.211, 0.313, 5.325], [1.623, 0.733, 9.864], [0.361, 7.356, 9.727], [8.375, 2.004, 14.758], [0.531, 8.819, 10.271], [7.74, 8.632, 14.283], [0.346, 3.452, 11.151], [4.683, 4.481, 6.878], [9.9, 6.505, 12.285], [2.928, 9.52, 13.658], [5.529, 6.719, 13.202], [9.163, 2.221, 9.715], [3.076, 2.492, 6.115], [8.304, 3.37, 13.827], [1.823, 6.539, 9.708], [6.43, 4.784, 8.76], [9.923, 6.434, 10.68], [9.149, 4.119, 7.773], [10.098, 5.18, 15.452], [2.651, 0.53, 7.65], [2.413, 8.203, 14.407], [9.586, 7.378, 6.759], [9.504, 0.503, 5.334], [8.792, 3.213, 5.334], [6.974, 1.133, 5.144], [5.493, 3.233, 10.782], [6.045, 9.573, 6.489], [5.333, 1.634, 11.336], [5.433, 1.809, 7.031], [8.686, 4.574, 6.279], [10.08, 1.048, 12.019], [4.901, 7.865, 12.291], [1.303, 4.071, 12.283], [1.196, 0.878, 8.284], [8.462, 3.022, 12.234], [10.424, 8.464, 5.862], [5.079, 0.355, 18.474], [4.235, 4.124, 14.14], [9.862, 4.187, 16.752], [5.222, 7.196, 17.248], [10.522, 1.767, 20.871], [3.473, 4.399, 18.4], [0.435, 8.615, 16.65], [6.994, 4.251, 14.097], [7.34, 6.751, 14.261], [7.161, 4.583, 18.638], [10.537, 9.43, 18.538], [6.924, 9.674, 18.436], [7.022, 5.546, 22.259], [8.787, 5.666, 18.787], [5.274, 9.498, 22.624], [5.459, 5.661, 18.552], [5.274, 8.13, 21.153], [7.371, 0.894, 17.379], [3.518, 4.295, 20.674], [7.022, 7.013, 20.865], [10.526, 4.295, 20.676], [10.522, 5.544, 22.262], [3.52, 1.766, 20.868], [8.989, 2.142, 16.863], [5.269, 4.248, 22.624], [1.775, 9.494, 22.625], [0.4, 1.957, 15.836], [10.521, 7.014, 20.869], [3.578, 5.938, 16.794], [1.774, 4.247, 22.636], [1.771, 1.437, 22.686], [8.772, 1.441, 22.685], [4.501, 9.216, 13.178], [8.769, 6.692, 22.683], [7.029, 4.293, 20.676], [5.273, 1.439, 22.678], [5.258, 3.162, 19.066], [5.273, 2.88, 21.152], [7.03, 9.543, 20.67], [10.487, 4.567, 18.666], [1.772, 8.129, 21.151], [1.771, 6.691, 22.683], [8.773, 8.131, 21.151], [1.927, 7.148, 16.952], [9.694, 4.101, 14.28], [3.555, 8.468, 16.996], [1.781, 3.328, 19.008], [1.777, 8.302, 18.997], [10.522, 10.791, 22.256], [1.113, 10.659, 15.978], [3.96, 3.289, 16.842], [6.541, 8.693, 16.85], [3.524, 7.015, 20.869], [7.025, 10.794, 22.255], [10.524, 9.543, 20.669], [9.874, 0.438, 17.503], [5.536, 1.951, 17.324], [8.727, 8.718, 18.967], [1.772, 2.882, 21.16], [8.774, 2.884, 21.158], [3.521, 10.79, 22.255], [8.777, 4.249, 22.635], [8.885, 3.004, 18.881], [2.729, 0.358, 14.61], [3.521, 5.543, 22.26], [7.026, 1.765, 20.866], [10.532, 10.217, 14.386], [5.274, 6.691, 22.686], [8.776, 9.497, 22.626], [3.478, 9.664, 18.601], [3.522, 9.542, 20.668], [5.274, 8.354, 19.059], [5.553, 4.336, 15.58], [1.545, 5.779, 18.343], [6.219, 6.155, 15.879], [3.498, 2.376, 14.666], [1.938, 10.667, 17.917], [10.601, 1.695, 13.866], [2.882, 5.924, 14.0], [5.148, 1.446, 15.496], [6.98, 3.464, 16.932], [6.649, 0.2, 14.404], [9.736, 8.44, 14.746], [0.178, 9.625, 11.999], [5.912, 8.411, 11.155], [5.581, 3.857, 12.819], [9.121, 6.462, 15.382], [8.438, 6.032, 12.743]]}, "run_times": ["melt and quench of 2 cells with the learned potential PET-MAD, 64 runs (160 atoms): 2,763 to 6,867 s each on 4 vCPUs (AMD EPYC).", "r²SCAN relaxation, 128 runs (160 atoms): 96 to 1,149 s each on 16 vCPUs (AMD EPYC, Intel Xeon).", "HSE06 single point, 4 runs (160 atoms): 396 to 776 s each on 16 vCPUs (AMD EPYC, Intel Xeon)."]}